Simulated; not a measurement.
{"formula": "LiMnPO4", "space_group": "Pnma", "property": "relaxed structure and ground state", "method": {"name": "r²SCANh", "program": "dft", "in_general": "The crystal is relaxed with density functional theory in a plane-wave PAW code, using r²SCANh, a hybrid of r²SCAN with a tenth of exact exchange, with spin. DFT starts from a learned potential's guess (PET-MAD or PET-OMat) where that lies near the starting structure, and from the starting structure too where the guess goes far. A few collinear magnetic orders are tried wherever a moment survives, and the relaxation keeps the starting symmetry unless such an order lowers it. All this is at 0 K, for perfectly ordered crystals, without zero-point energy, spin–orbit coupling, a Hubbard U or long-range dispersion forces. Here r²SCAN relaxes each crystal first and searches its magnetic orders. r²SCANh then relaxes it again on a coarser k-mesh, and its energy is corrected to the usual mesh by the change that r²SCAN shows between the two. That leaves an error of about 2 meV per atom in an insulator, and up to 20 in a metal. Where both functionals give a crystal no moments and a gap of over 0.15 eV, and r²SCAN shows that the coarser mesh displaces its structure, that is corrected in the same way."}, "values": {"volume_Å3_per_atom": 10.64, "density_g_per_cm3": 3.5, "formation_energy_eV_per_atom": -2.499, "band_gap_eV": 4.85, "least_direct_gap_eV": 5.01, "magnetic_order": "antiferromagnetic", "net_spin_moment_μB_per_formula_unit": 0.0, "largest_atomic_spin_moment_μB": 4.23}, "structure": {"cell": {"a": 10.394, "b": 6.08, "c": 4.714}, "sites": [["Li", "4a", 0, 0, 0], ["Mn", "4c", 0.2192, 0.25, 0.4717], ["P", "4c", 0.4084, 0.25, 0.9097], ["O", "4c", 0.0455, 0.25, 0.7131], ["O", "4c", 0.405, 0.25, 0.2321], ["O", "8d", 0.1612, 0.5487, 0.2778]], "relaxed_in": "r²SCANh", "starting_structure": "a measured one from the Crystallography Open Database", "before_relaxation": {"space_group": "Pnma", "cell": {"a": 10.46, "b": 6.1, "c": 4.744}, "sites": [["Li", "4a", 0, 0, 0], ["Mn", "4c", 0.2183, 0.25, 0.4719], ["P", "4c", 0.4077, 0.25, 0.9081], ["O", "4c", 0.0439, 0.25, 0.7073], ["O", "4c", 0.4032, 0.25, 0.2336], ["O", "8d", 0.1609, 0.5492, 0.2781]]}}, "measured": ["Measured at an unlisted temperature: a = 10.460 Å, b = 6.100 Å and c = 4.744 Å (Geller and Durand, Acta Crystallographica, 1960; COD 9011037). The relaxed volume is 1.6% smaller. In the measured cell, the relaxed fractional coordinates put every atom within 0.04 Å of its measured place."], "notes_on_the_results": {"notes": ["Relaxed LiMnPO₄: space group Pnma, 28 atoms in the primitive cell, 10.64 Å³ per atom, 3.50 g/cm³", "Neighbours: Li has 6 O (2 at 2.09, 2 at 2.15 and 2 at 2.21 Å) [LiO₆ octahedron, angles 71 to 109°]. Mn has 6 O at 2.12 to 2.26 Å [MnO₆ octahedron, angles 65 to 118°]. P has 4 O (1 at 1.52, 1 at 1.54 and 2 at 1.55 Å). O1 has 1 P at 1.54 Å, 2 Li at 2.09 Å and 1 Mn at 2.13 Å. O2 has 1 P at 1.52 Å, 2 Li at 2.21 Å and 1 Mn at 2.24 Å. O3 has 1 P at 1.55 Å, 2 Mn at 2.12 and 2.26 Å and 1 Li at 2.15 Å. The shortest Li–Li distance is 3.04 Å, Li–Mn 3.29 Å and Mn–Mn 3.90 Å.", "Formation energy: −2.499 eV per atom, from bcc Li (space group Im-3m), antiferromagnetic δ-Mn (space group Im-3m, not its usual form), black P (space group Cmce; measured enthalpies usually start from red P or else from white P, which lies higher) and O₂ molecules.", "Magnetism: antiferromagnetic, with no net moment. Spins are opposed in all of the Mn–Mn pairs at 3.90 Å and in none at 4.71 Å. The spins form alternating (010) layers, 3.0 Å apart. The moments within atomic spheres, whose radii are about 0.4 of each atom's shortest bond and so grow with it, are Mn ±4.23 μB. r²SCAN searched the magnetic orders from 13 collinear starts, and its best with opposed spins was then relaxed in r²SCANh, as were parallel spins. In r²SCANh it lies 15.6 meV per Mn below them. In r²SCAN itself, the best order with opposed spins lies 21 meV per Mn below parallel spins.", "r²SCAN had relaxed the crystal to 10.70 Å³ per atom.", "Band gap (r²SCANh): 4.85 eV, indirect, from the zone-boundary point k = (0, 0.5, 0) to Γ. The least direct gap is 5.01 eV, at Γ. On this structure r²SCAN's gap is 3.57 eV, and its least direct gap is 3.73 eV. Here k is in the reciprocal axes of the conventional cell."]}, "run_times": {"this_calculation": ["The learned potential PET-OMat, first guess at the structure, which DFT may not use (28 atoms): 9 s on 4 vCPUs (AMD EPYC).", "r²SCAN single point, 12 runs (28 atoms, spin-polarised): from 11 s (18 k-points) to 19 s (24 k-points, light settings) on 4 vCPUs (AMD EPYC), summing to 3.0 min.", "r²SCAN single point, 12 runs (spin-polarised): from 6 s to 26 s (both of those: 56 atoms, 12 k-points, light settings) on 16 vCPUs, summing to 2.7 min.", "r²SCAN relaxation (28 atoms, 36 k-points, spin-polarised, 6 steps): 23 s on 16 vCPUs (Intel Xeon).", "r²SCANh single point, 3 runs (28 atoms, spin-polarised): from 39 s to 61 s (both of those: 18 k-points) on 16 vCPUs, summing to 2.3 min.", "PBEsol+U single point, 2 runs (28 atoms, 8 k-points, spin-polarised): 9 to 11 s each on 4 vCPUs (AMD EPYC).", "r²SCANh single point, 2 runs (28 atoms, 18 k-points, spin-polarised): 77 s to 2.0 min each on 16 vCPUs (AMD EPYC).", "r²SCANh relaxation, 2 runs (28 atoms, 18 k-points, spin-polarised): 79 s (5 steps) and 2.4 min (6 steps) on 16 vCPUs (AMD EPYC).", "r²SCAN single point with band energies, 3 runs (28 atoms, 126 k-points, spin-polarised): from 15 s (bands at 15 k-points) to 66 s (bands at 7 k-points) on 16 vCPUs (AMD EPYC), summing to 1.9 min.", "Together these used 4.0 vCPU-hours."]}}